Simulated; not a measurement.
{"formula": "Li8Bi2PdO10", "space_group": "C2/m", "property": "lattice thermal conductivity", "of": {"temperature_K": 600}, "method": {"name": "the phonons' Boltzmann equation with three-phonon, four-phonon and isotope scattering, and wave-like tunnelling between branches, on forces from r²SCAN", "program": "The DFT code, phono3py 4.13 and FourPhonon 1.3, with our own scripts for the force constants", "known_error": "In our tests near 300 K, some in PBEsol, crystals that were too anharmonic for this method or had imaginary modes came out at 0.3 to 4 times the measured value."}, "notes": ["Wavevectors q are in the reciprocal axes of the conventional cell.", "The vibrations are calculated without spin–orbit coupling, which can shift them with such heavy atoms.", "The remaining notes are on the crystal's structure and ground state.", "In our tests on compounds of Rh, Ir, Pd, Pt or Au with oxygen or a halogen, the gap in r²SCAN was typically 30 to 50% narrower than HSE06's, which may itself be too wide."], "caution": "Some of these results are doubtful; see the notes after them.", "structure": {"cell": {"a": 9.665, "b": 4.212, "c": 11.031, "beta": 105.58}, "sites": [["Li", "4i", 0.0831, 0, 0.613], ["Li", "4i", 0.2484, 0, 0.907], ["Li", "4i", 0.3798, 0, 0.5391], ["Li", "4i", 0.4513, 0, 0.1972], ["Bi", "4i", 0.1834, 0, 0.2804], ["Pd", "2a", 0, 0, 0], ["O", "4i", 0.0362, 0, 0.8299], ["O", "4i", 0.1293, 0, 0.4463], ["O", "4i", 0.2121, 0, 0.0917], ["O", "4i", 0.326, 0, 0.7389], ["O", "4i", 0.4002, 0, 0.3592]], "relaxed_in": "r²SCAN", "starting_structure": "a measured one from the Crystallography Open Database"}, "values": {"conductivity_W_per_m_K": null}, "ground_state": {"method": "r²SCAN", "program": "dft", "energy_above_hull_meV_per_atom": 0, "magnetic_order": "none"}, "notes_on_the_results": {"notes": ["The conductivity isn't settled, since at 600 K the calculated widths of its phonons are on average 24.1% of their frequencies, counting none as over 100%, and we trust this perturbation theory only up to 8%. Without four-phonon scattering, whose calculated rates are unsure once they are so high, the mean width would be 12.5%. The fitted force constants give no imaginary phonon.", "The solution itself came to 1.52 W/(m K), as a mean over directions. That and the figures below may be far off, and count as no values. In our tests, crystals that were too anharmonic mostly came out at 0.4 to 0.9 times their measured conductivities, but CuI at 4 times. The force constants were fitted to the forces in 70 randomly displaced supercells, with Born charges found by perturbation theory with r²SCAN.", "By direction, the solution came to 1.52 W/(m K) along a, 1.61 along b and 1.39 along c, and its principal values are 1.38, 1.57 and 1.61. The lowest lies 16° from c.", "The heat capacity is 3.77 MJ/(m³ K). In displacements as large as classical thermal motion's, the cubic forces are 24% of the harmonic ones. The strongest bonds set that figure, which says little of a loosely held atom. Over all the modes, most of which carry little heat, the phonons' widths are on average 24.1% of their frequencies, and would be 12.5% without four-phonon scattering. Four-phonon collisions make 21% of the scattering of those that carry the heat.", "Half of the heat is carried by phonons below 43 cm⁻¹, and nine tenths below 122, in a spectrum that reaches 707. Half is carried by free paths of over 16 nm, in modes that hold 0.16% of the heat capacity. Half is carried by phonons that are faster than 3.0 km/s, and half by those that live longer than 6.5 ps. These medians follow whichever modes still carry the heat, so more scattering can raise them.", "By frequency, in steps of 50 cm⁻¹ from zero, the shares of the heat are 58, 30, 3, 1, 1, 1, 1, 1 and 1%, with 4% above 450. By branch, counted from the lowest at each wavevector, the first 6 carry 16, 51, 12, 5, 4 and 1%, and the other 57 together 11%.", "These are the 8 modes with the largest shares of the heat on this mesh of 330 wavevectors, each with its number of equivalent wavevectors, its frequency, speed and lifetime, and their joint share: branch 2 at q = (1/5, 0, 0), ×2, 25 cm⁻¹, 3.4 km/s, 43 ps, 10.8%; branch 2 at q = (0, 1/11, 0), ×2, 25 cm⁻¹, 3.4 km/s, 29 ps, 7.4%; branch 2 at q = (0, 0, 1/3), ×2, 32 cm⁻¹, 2.8 km/s, 21 ps, 5.7%; branch 1 at q = (0, 1/11, 0), ×2, 23 cm⁻¹, 3.2 km/s, 22 ps, 5.0%; branch 2 at q = (1/5, 0, −1/3), ×2, 35 cm⁻¹, 3.3 km/s, 11 ps, 3.8%; branch 2 at q = (1/5, 1/11, −1/3), ×4, 42 cm⁻¹, 3.3 km/s, 7.1 ps, 3.7%; branch 2 at q = (1/5, 1/11, 0), ×4, 33 cm⁻¹, 3.2 km/s, 7.8 ps, 3.2%; branch 3 at q = (1/5, 1/11, 0), ×4, 55 cm⁻¹, 5.1 km/s, 2.3 ps, 2.4%. The modes nearest Γ also stand for the longer waves that the mesh misses, so their shares, and those of the lowest frequencies, depend on the mesh. The four-phonon rates are sampled at random, so the lifetime and share of a mode that is scattered mostly that way can be far off.", "It would be 20% higher without four-phonon scattering, the same with one isotope of each element, and the same by relaxation times, which treat every collision as resisting the flow. Tunnelling between modes gives 48% of it, or 0.73 W/(m K), which is left out of the shares of the heat above. Our own correction for the longest sound waves, which phono3py's mesh samples poorly, gives 11% of the conductivity. In grains of 100 nm, whose walls scatter every phonon, it is 1.33 W/(m K), or 88% as much. That includes 0.73 W/(m K) of tunnelling, which was calculated again with the walls' scattering added to the modes' widths. Of the heat in those grains, tunnelling aside, half is carried below 51 cm⁻¹ and nine tenths below 253, and the lowest three branches carry 73%. With tunnelling, the conductivity within such a grain is 1.29 W/(m K) along a, 1.40 along b and 1.26 along c. Tunnelling isn't calculated again for the mean values without four-phonon scattering and with one isotope of each element, but is held at 0.73 W/(m K).", "By the fitted force constants, the lowest optical mode at Γ is 73 cm⁻¹, moving the atoms mostly along b, with 84% of its kinetic energy on Bi and 13% on O; and the lowest mode of the waves that double the cell, at q = (0, 0, 1/2), is 42 cm⁻¹, moving the atoms mostly along a, with 71% of its kinetic energy on Bi and 19% on O. A mode can be low because its atoms are heavy, so these shares needn't show which atom is held most loosely.", "At 600 K its phonons are strongly damped. Heat then also shifts their frequencies, which is left out, and can change the value by a third or more.", "A separate calculation of its harmonic spectrum, by frozen waves, found no imaginary mode at its own wavevectors."]}, "run_times": {"this_property": ["Drawing of randomly displaced supercells: 2 s on 4 vCPUs (AMD EPYC).", "r²SCAN single point, 74 runs: from 7 s (63 atoms, 2×2×2 k-mesh) to 58 s (105 atoms, 30 k-points) on 16 vCPUs, summing to 21 min.", "r²SCAN DFPT permittivity and Born charges with their ground state (21 atoms, 100 k-points, further k-points of its own for the field's response): 41 s on 16 vCPUs (AMD EPYC).", "phono3py and FourPhonon, phonon Boltzmann transport with three-phonon scattering and randomly sampled four-phonon processes, after a fit of force constants to given forces (21 atoms, 330 three-phonon q-points): 7.2 min on 16 vCPUs (AMD EPYC).", "Together these used 7.7 vCPU-hours."]}}